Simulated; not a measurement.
{"formula": "CoVTe4", "space_group": "P2/m", "property": "band gap", "method": {"name": "HSE06, without phonons or spin–orbit coupling", "program": "dft", "known_error": "In our tests HSE06 left no gap in two magnets that are measured to have one of about 1 eV or more."}, "notes": ["The calculation keeps the crystal's symmetry, so it could miss a gap that needs orbitals or charges to order, or atoms to pair.", "The remaining notes are on the crystal's structure and ground state.", "r²SCAN+rVV10 can give a metal moments that are too large, or that the real one lacks, and can choose the wrong order."], "caution": "The crystal's structure or ground state is in some doubt; see the notes after the results.", "structure": {"cell": {"a": 5.977, "b": 3.709, "c": 6.604, "beta": 91.36}, "sites": [["Co", "1a", 0, 0, 0], ["V", "1f", 0, 0.5, 0.5], ["Te", "2m", 0.2594, 0, 0.3225], ["Te", "2n", 0.2372, 0.5, 0.8518]], "relaxed_in": "r²SCAN+rVV10", "starting_structure": "a calculated one from the Alexandria database"}, "values": {"band_gap_eV": 0.0}, "ground_state": {"method": "r²SCAN+rVV10", "program": "dft", "energy_above_hull_meV_per_atom": 114, "band_gap_eV": 0.0, "band_gap_with_spin_orbit_eV": 0.0, "magnetic_order": "antiferromagnetic", "kind_of_order_is_decided_in_this_method": false}, "notes_on_the_results": {"notes": ["The remaining notes are on the crystal's structure and ground state.", "The magnetic order is undecided, since the lowest states are too close to rank with confidence."]}, "run_times": {"this_property": ["HSE06 single point with band energies (12 atoms, 56 k-points, bands at 9 k-points, spin-polarised): 2.7 min on 16 vCPUs (Intel Xeon).", "HSE06 single point with band energies (12 atoms, 56 k-points, bands at 9 k-points, spin-polarised): 63 s on 32 vCPUs (Intel Xeon).", "PBEsol+U single point, 6 runs (12 atoms, 8 k-points, spin-polarised): 8 to 15 s each on 4 vCPUs (Intel Xeon), summing to 69 s.", "PBEsol+U search for the lowest filling of the orbitals (12 atoms, 8 k-points, spin-polarised, light settings): 4.7 min on 4 vCPUs (Intel Xeon).", "Together these used 99 vCPU-minutes."]}}